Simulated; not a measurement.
{"material": "Cmcm CsCuO(110) on P6₃/mmc CuAlO₂(11-20)", "family": "junctions of semiconductors and insulators", "design": {"substrate": "CuAlO2 P6_3/mmc", "film": "CsCuO", "fit": 1}, "method": "One abrupt interface between two stoichiometric slabs in vacuum, at 0 K, with the film strained to the substrate. Indices are on the axes of each space group's standard setting. Each crystal was relaxed beforehand in r²SCAN+rVV10 in VASP. The learned potential PET-MAD ranked its faces and endings, and with D3 chose the arrangement, and but for magnetic metals and some other magnets set the film's thinning and inner displacements and each slab's far face, which DFT holds as they are. r²SCAN+rVV10 in our DFT code (PAW, 480 eV, dipole correction) relaxed up to 6 Å on each side of the interface, and the same atoms of each slab alone, for up to three pairs of endings. The values are those of the pair with the highest work of separation less the cost of its two cuts, which is the potential's less what the bare slabs gain in DFT. Band edges are those of the unstrained bulk crystals in HSE06, plus any spin–orbit shift from r²SCAN in VASP, lined up by the atoms' potentials in each slab's middle, and followed to the interface along any field there.", "check_against_measurements": {"summary": "The valence offsets were compared with published measurements on 103 pairs, whatever face was measured, and the conduction offsets on 40, many of them derived from measured gaps. They were 0.91 and 0.93 eV off (root mean square). Half of the valence offsets were within 0.38 eV, but 19 missed by over 1 eV, and the worst by 3.9 eV. Sorted afterwards, those with a face that is said to be made neutral by a partly filled plane, or with a warning of a field, did no better than predicting no change, and those with a gap of over 6 eV were about 1.2 eV off. The work and the dipole are unchecked. About a fifth of the library was added after this comparison: most of its magnets, ordered alloys and semimetals, every crystal of over 24 atoms, and those with Pr, Nd or a noble gas.", "properties": {"valence offset": {"bar": "missed, with a mean error in a change of 0.92 eV, against a bar of 0.35 and 1.76 for predicting no change", "least_change_taken_as_resolved": "0.95 eV"}, "conduction offset": {"bar": "missed, with a mean error in a change of 0.70 eV, against a bar of 0.35 and 1.42 for predicting no change", "least_change_taken_as_resolved": "0.95 eV"}}}, "warnings": ["Nothing tests how far the two crystals would react in time, or whether this interface could be grown. Other faces, endings or oxygen contents can give very different values."], "caution": "Some of these results are doubtful; see the notes after them.", "substrate": {"formula": "CuAlO2", "space_group": "P6_3/mmc", "lattice_lengths_A": [2.834, 2.834, 11.297], "face": "(11-20)", "cells_in_the_ending": 1, "outer_planes_before_relaxing": "Cu₂Al₂O₄, Cu₂Al₂O₄ at 1.4 Å, Cu₂Al₂O₄ at 2.8 Å", "on_the_relaxed_bare_face": "each element's outermost atom lies at a depth of 0.0 Å for O, 0.1 Å for Cu and 0.3 Å for Al", "hse06_gap_eV": 3.5, "r2scan_rvv10_gap_without_spin_orbit_coupling_eV": 2.26, "spin_orbit_coupling_included": true, "bare_ionisation_energy_eV": 5.6, "bare_electron_affinity_eV": 2.09}, "film": {"formula": "CsCuO", "space_group": "Cmcm", "lattice_lengths_A": [6.007, 10.218, 4.916], "face": "(110)", "cells_in_the_ending": 1, "outer_planes_before_relaxing": "Cs, O at 1.0 Å, Cu₂ at 1.7 Å, O at 2.3 Å", "on_the_relaxed_bare_face": "each element's outermost atom lies at a depth of 0.0 Å for Cs, 0.9 Å for O and 1.6 Å for Cu", "note": "The lattice lengths are the unstrained crystal's, and the bare levels the strained film's.", "hse06_gap_eV": 2.19, "r2scan_rvv10_gap_without_spin_orbit_coupling_eV": 1.18, "spin_orbit_coupling_included": true, "bare_ionisation_energy_eV": 2.41, "bare_electron_affinity_eV": 0.22}, "fit": "2 cells of CsCuO(110) on 1 of CuAlO₂(11-20), with [001] along [1-100], in 55.4 Å² and 164 atoms; the film is strained by −0.2% and −4.7% in the plane and +3.6% along its normal", "values": {"valence_offset_eV": 2.33, "conduction_offset_eV": 1.02, "work_of_separation_J_per_m2": 0.33, "shortest_distance_across_A": 3.01, "interface_dipole_eV": -0.85, "alignment": "staggered (type II), with the lower conduction edge in CuAlO₂ and the higher valence edge in CsCuO"}, "standard_errors": {}, "definitions": {"valence_offset_eV": "The film's valence edge less the substrate's.", "conduction_offset_eV": "The film's conduction edge less the substrate's.", "work_of_separation_J_per_m2": "The energy to part the interface into two relaxed slabs, with the film still strained.", "shortest_distance_across_A": "The shortest distance between an atom of the substrate and one of the film.", "interface_dipole_eV": "How far joining raises the film's levels against the substrate's, from where a common vacuum level puts them."}, "search": ["the learned potential PET-MAD, with D3's dispersion, relaxed 32 placings, and has a work of separation of 0.45 J/m² for this one", "CuAlO₂ ends, before relaxing and in one cell of its face, in Cu₂Al₂O₄, Cu₂Al₂O₄ at 1.4 Å, Cu₂Al₂O₄ at 2.8 Å", "CsCuO ends, before relaxing and in one cell of its face, in Cs, O at 1.0 Å, Cu₂ at 1.7 Å, O at 2.3 Å"], "other_endings": [], "bonding": "shortest distance across 3.01 Å (Cs–O, the film's atom first); contacts within 1.17 times their covalent radii and 0.7 Å of both atoms' shortest: Cs–O 7.2 per nm² at 3.01–3.37 Å, Cs–Cu 3.6 per nm² at 3.66–3.67 Å", "structure": {"cell_A": [[4.908, 0.0, 0.0], [0.0, 11.297, 0.0], [0.0, 0.0, 60.48]], "symbols": "Cu Cu Al Al O O O O Cu Cu Al Al O O O O Cu Cu Al Al O O O O Cu Cu Al Al O O O O Cu Cu Al Al O O O O Cu Cu Al Al O O O O Cu Cu Al Al O O O O Cu Cu Al Al O O O O Cu Cu Al Al O O O O Cu Cu Al Al O O O O Cu Cu Al Al O O O O Cu Cu Al Al O O O O Cu Cu Al Al O O O O Cs O Cu Cu O Cs Cs O Cu Cu O Cs Cs O Cu Cu O Cs Cs O Cu Cu O Cs Cs O Cu Cu O Cs Cs O Cu Cu O Cs Cs O Cu Cu O Cs Cs O Cu Cu O Cs Cs O Cu Cu O Cs Cs O Cu Cu O Cs", "substrate_atoms": 104, "positions_from_the_learned_potential_A": [[3.48, 2.82, 8.01], [1.43, 8.47, 8.01], [0.0, 11.29, 8.2], [0.0, 5.64, 8.19], [3.46, 0.96, 7.94], [1.45, 10.33, 7.94], [1.45, 6.6, 7.94], [3.46, 4.68, 7.94], [0.85, 2.82, 9.48], [4.05, 8.47, 9.48], [2.45, 11.3, 9.27], [2.45, 5.65, 9.27], [0.88, 0.99, 9.43], [4.03, 10.31, 9.43], [4.03, 6.63, 9.43], [0.87, 4.66, 9.43], [3.29, 2.82, 10.82], [1.62, 8.47, 10.82], [4.91, 11.3, 10.87], [4.91, 5.65, 10.87], [3.29, 0.96, 10.81], [1.62, 10.34, 10.81], [1.62, 6.61, 10.81], [3.28, 4.69, 10.81], [0.82, 2.82, 12.25], [4.09, 8.47, 12.25], [2.45, 0.0, 12.22], [2.45, 5.65, 12.22], [0.82, 0.97, 12.25], [4.09, 10.33, 12.26], [4.09, 6.62, 12.26], [0.82, 4.68, 12.26], [3.27, 2.82, 13.67], [1.64, 8.47, 13.67], [4.91, 0.0, 13.67], [4.91, 5.65, 13.67], [3.27, 0.96, 13.67], [1.64, 10.33, 13.67], [1.64, 6.61, 13.67], [3.27, 4.69, 13.67], [0.82, 2.82, 15.08], [4.09, 8.47, 15.08], [2.45, 0.0, 15.08], [2.45, 5.65, 15.08], [0.82, 0.96, 15.08], [4.09, 10.33, 15.08], [4.09, 6.61, 15.08], [0.82, 4.69, 15.08], [3.27, 2.82, 16.5], [1.64, 8.47, 16.5], [4.91, 0.0, 16.5], [4.91, 5.65, 16.5], [3.27, 0.96, 16.5], [1.64, 10.33, 16.5], [1.64, 6.61, 16.5], [3.27, 4.69, 16.5], [0.82, 2.82, 17.92], [4.09, 8.47, 17.92], [2.45, 0.0, 17.92], [2.45, 5.65, 17.92], [0.82, 0.96, 17.92], [4.09, 10.33, 17.92], [4.09, 6.61, 17.92], [0.82, 4.69, 17.92], [3.27, 2.82, 19.33], [1.64, 8.47, 19.33], [4.91, 0.0, 19.33], [4.91, 5.65, 19.33], [3.27, 0.96, 19.33], [1.64, 10.33, 19.33], [1.64, 6.61, 19.33], [3.27, 4.69, 19.33], [0.82, 2.82, 20.74], [4.09, 8.47, 20.74], [2.45, 0.0, 20.76], [2.45, 5.65, 20.76], [0.82, 0.96, 20.75], [4.08, 10.33, 20.75], [4.09, 6.61, 20.75], [0.82, 4.68, 20.75], [3.29, 2.82, 22.18], [1.62, 8.47, 22.18], [4.91, 11.3, 22.12], [0.0, 5.65, 22.12], [3.28, 0.96, 22.2], [1.62, 10.34, 22.2], [1.62, 6.61, 22.2], [3.28, 4.69, 22.2], [0.86, 2.83, 23.52], [4.05, 8.47, 23.52], [2.45, 11.29, 23.7], [2.45, 5.64, 23.7], [0.87, 0.99, 23.58], [4.03, 10.31, 23.57], [4.03, 6.64, 23.58], [0.87, 4.66, 23.57], [3.49, 2.8, 25.0], [1.42, 8.45, 25.0], [4.91, 0.01, 24.79], [0.0, 5.66, 24.8], [3.44, 0.93, 25.1], [1.44, 10.33, 25.07], [1.47, 6.58, 25.1], [3.47, 4.68, 25.07], [4.87, 10.0, 52.54], [2.4, 8.45, 51.57], [3.63, 1.67, 50.86], [1.18, 1.67, 50.85], [4.85, 0.52, 50.15], [2.41, 10.26, 49.13], [4.87, 1.57, 47.24], [2.41, 11.24, 46.32], [3.64, 10.19, 45.51], [1.18, 10.18, 45.51], [4.86, 9.12, 44.7], [2.41, 1.86, 43.8], [4.87, 10.12, 41.87], [2.41, 8.49, 40.96], [3.64, 1.79, 40.15], [1.18, 1.78, 40.15], [4.86, 0.73, 39.34], [2.41, 10.41, 38.43], [4.87, 1.73, 36.51], [2.41, 0.1, 35.59], [3.64, 10.34, 34.78], [1.18, 10.33, 34.78], [4.86, 9.28, 33.97], [2.41, 7.66, 33.07], [4.8, 10.28, 31.12], [2.27, 8.66, 30.22], [3.84, 1.94, 29.44], [1.39, 1.9, 29.48], [0.16, 0.81, 28.73], [2.6, 10.55, 27.8], [4.87, 4.35, 52.54], [2.4, 2.8, 51.57], [3.63, 7.32, 50.86], [1.18, 7.32, 50.85], [4.85, 6.17, 50.15], [2.41, 4.62, 49.13], [4.87, 7.22, 47.24], [2.41, 5.59, 46.32], [3.64, 4.54, 45.51], [1.18, 4.53, 45.51], [4.86, 3.48, 44.7], [2.41, 7.51, 43.8], [4.87, 4.47, 41.87], [2.41, 2.85, 40.96], [3.64, 7.44, 40.15], [1.18, 7.43, 40.15], [4.86, 6.38, 39.34], [2.41, 4.76, 38.43], [4.87, 7.37, 36.51], [2.41, 5.75, 35.59], [3.64, 4.69, 34.78], [1.18, 4.69, 34.78], [4.86, 3.63, 33.97], [2.41, 2.01, 33.07], [0.07, 4.64, 31.12], [2.61, 3.02, 30.23], [3.49, 7.55, 29.47], [1.04, 7.58, 29.43], [4.72, 6.46, 28.72], [2.28, 4.89, 27.79]], "relaxed_positions_A": [[3.48, 2.82, 8.01], [1.43, 8.47, 8.01], [0.0, 11.29, 8.2], [0.0, 5.64, 8.19], [3.46, 0.96, 7.94], [1.45, 10.33, 7.94], [1.45, 6.6, 7.94], [3.46, 4.68, 7.94], [0.85, 2.82, 9.48], [4.05, 8.47, 9.48], [2.45, 11.3, 9.27], [2.45, 5.65, 9.27], [0.88, 0.99, 9.43], [4.03, 10.31, 9.43], [4.03, 6.63, 9.43], [0.87, 4.66, 9.43], [3.29, 2.82, 10.82], [1.62, 8.47, 10.82], [4.91, 11.3, 10.87], [4.91, 5.65, 10.87], [3.29, 0.96, 10.81], [1.62, 10.34, 10.81], [1.62, 6.61, 10.81], [3.28, 4.69, 10.81], [0.82, 2.82, 12.25], [4.09, 8.47, 12.25], [2.45, 0.0, 12.22], [2.45, 5.65, 12.22], [0.82, 0.97, 12.25], [4.09, 10.33, 12.26], [4.09, 6.62, 12.26], [0.82, 4.68, 12.26], [3.27, 2.82, 13.67], [1.64, 8.47, 13.67], [4.91, 0.0, 13.67], [4.91, 5.65, 13.67], [3.27, 0.96, 13.67], [1.64, 10.33, 13.67], [1.64, 6.61, 13.67], [3.27, 4.69, 13.67], [0.82, 2.82, 15.08], [4.09, 8.47, 15.08], [2.45, 0.0, 15.08], [2.45, 5.65, 15.08], [0.82, 0.96, 15.08], [4.09, 10.33, 15.08], [4.09, 6.61, 15.08], [0.82, 4.69, 15.08], [3.27, 2.82, 16.5], [1.64, 8.47, 16.5], [4.91, 0.0, 16.5], [4.91, 5.65, 16.5], [3.27, 0.96, 16.5], [1.64, 10.33, 16.5], [1.64, 6.61, 16.5], [3.27, 4.69, 16.5], [0.82, 2.82, 17.92], [4.09, 8.47, 17.92], [2.45, 0.0, 17.92], [2.45, 5.65, 17.92], [0.82, 0.96, 17.92], [4.09, 10.33, 17.92], [4.09, 6.61, 17.92], [0.82, 4.69, 17.92], [3.27, 2.82, 19.33], [1.64, 8.47, 19.33], [4.91, 0.0, 19.33], [4.91, 5.65, 19.33], [3.27, 0.96, 19.33], [1.64, 10.33, 19.33], [1.64, 6.61, 19.33], [3.27, 4.69, 19.33], [0.82, 2.83, 20.74], [4.09, 8.47, 20.74], [2.45, 0.0, 20.77], [2.46, 5.65, 20.77], [0.82, 0.97, 20.75], [4.09, 10.33, 20.75], [4.09, 6.62, 20.75], [0.82, 4.68, 20.75], [3.29, 2.83, 22.19], [1.62, 8.48, 22.19], [4.9, 11.3, 22.13], [0.0, 5.65, 22.14], [3.28, 0.96, 22.19], [1.62, 10.34, 22.19], [1.63, 6.61, 22.19], [3.28, 4.69, 22.2], [0.85, 2.84, 23.52], [4.06, 8.49, 23.52], [2.45, 11.3, 23.71], [2.46, 5.65, 23.71], [0.87, 1.0, 23.57], [4.04, 10.32, 23.58], [4.04, 6.65, 23.57], [0.87, 4.68, 23.58], [3.46, 2.82, 24.98], [1.45, 8.47, 24.99], [4.91, 0.03, 24.82], [-0.0, 5.68, 24.82], [3.43, 0.95, 25.05], [1.44, 10.34, 25.05], [1.48, 6.6, 25.06], [3.47, 4.69, 25.05], [4.88, 9.96, 52.44], [2.42, 8.41, 51.46], [3.64, 1.63, 50.75], [1.2, 1.63, 50.75], [4.87, 0.48, 50.05], [2.43, 10.22, 49.03], [4.89, 1.53, 47.13], [2.43, 11.2, 46.22], [3.66, 10.15, 45.41], [1.2, 10.14, 45.41], [4.88, 9.08, 44.6], [2.43, 1.82, 43.69], [4.89, 10.08, 41.76], [2.43, 8.45, 40.85], [3.66, 1.75, 40.04], [1.2, 1.74, 40.04], [4.88, 0.69, 39.23], [2.43, 10.37, 38.33], [4.89, 1.68, 36.4], [2.43, 0.06, 35.49], [3.66, 10.3, 34.68], [1.2, 10.29, 34.68], [4.88, 9.24, 33.87], [2.43, 7.62, 32.96], [4.84, 10.27, 31.07], [2.28, 8.61, 30.12], [3.84, 1.91, 29.33], [1.38, 1.87, 29.37], [0.15, 0.8, 28.58], [2.63, 10.48, 27.81], [4.88, 4.31, 52.44], [2.42, 2.76, 51.46], [3.64, 7.28, 50.75], [1.2, 7.28, 50.75], [4.87, 6.13, 50.05], [2.43, 4.57, 49.03], [4.89, 7.18, 47.13], [2.43, 5.55, 46.22], [3.66, 4.5, 45.41], [1.2, 4.49, 45.41], [4.88, 3.43, 44.6], [2.43, 7.47, 43.69], [4.89, 4.43, 41.76], [2.43, 2.8, 40.85], [3.66, 7.4, 40.04], [1.2, 7.39, 40.04], [4.88, 6.34, 39.23], [2.43, 4.72, 38.33], [4.89, 7.33, 36.4], [2.43, 5.71, 35.49], [3.66, 4.65, 34.68], [1.2, 4.64, 34.68], [4.88, 3.59, 33.87], [2.43, 1.97, 32.96], [0.04, 4.63, 31.08], [2.6, 2.97, 30.13], [3.5, 7.52, 29.35], [1.04, 7.56, 29.31], [4.73, 6.44, 28.55], [2.25, 4.82, 27.8]], "largest_force_eV_per_A": 0.038}, "notes_on_the_results": {"warnings": ["The calculated cell of CsCuO differs in shape from its measured one by over 5%, so the fit and the strains may not be the real crystal's."]}, "run_times": ["structure search with the learned potential PET-MAD and D3 (164 atoms): 412 s on 16 vCPUs (AMD EPYC).", "r²SCAN+rVV10 potentials and edges of a bulk crystal in our DFT code, 2 runs (6 to 8 atoms): 5 to 6 s each on 16 vCPUs (AMD EPYC, Intel Xeon).", "HSE06 band edges of a bulk crystal in our DFT code, 2 runs (6 to 8 atoms): 8 to 10 s each on 16 vCPUs (AMD EPYC, Intel Xeon).", "r²SCAN+rVV10 relaxation of a slab in our DFT code, 3 runs (60 to 164 atoms): 53 to 752 s each on 16 vCPUs (AMD EPYC, Intel Xeon).", "r²SCAN+rVV10 single point of a slab in our DFT code, 3 runs (60 to 164 atoms): 23 to 133 s each on 16 vCPUs (AMD EPYC, Intel Xeon)."]}